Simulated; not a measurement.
{"formula": "Rb2Cr2O7", "space_group": "C2/c", "property": "refractive index and optical absorption", "method": {"name": "r²SCAN by independent particles, moved to HSE06's gap, without excitons, local fields, phonons or spin–orbit coupling", "program": "dft", "known_error": "In our tests on 54 crystals with direct gaps over 1.2 eV, it missed the refractive index measured below the gap by 3% on average, while Abbe numbers were about a quarter too high, and absorption near the edge was often only half the measured."}, "notes": ["The chromate ion also absorbs light below this gap, by an excitation within the ion, so the gap is no edge of absorption. The onsets and the Abbe number are then too high, and the index too low.", "The onsets share the error of HSE06's gap. We have no test on chromates, and in our tests on 35 oxides of other early transition metals with wide gaps, HSE06 lay 1.0 eV above the measured edge of absorption on average.", "Coordinates of k are in the reciprocal axes of the conventional cell.", "The remaining notes are on the crystal's structure and ground state.", "In a chromate or an alkali metal's vanadate, the gap in r²SCAN can be too wide, as four were by 15 to 23% in our tests."], "values": {"refractive_index_at_long_wavelengths": 1.87, "electronic_permittivity": 3.51, "refractive_index_at_589_nm": 1.94, "refractive_index_at_589_nm_by_polarisation": {"at 32° from a": 1.89, "along b": 1.94, "at 30° from c": 1.98}, "birefringence_at_long_wavelengths": 0.081, "birefringence_at_589_nm": 0.088, "abbe_number": 19, "onset_of_direct_absorption_at_1_per_μm_eV": 4.32, "onset_above_band_gap_eV": 0.0, "onset_of_direct_absorption_at_10_per_μm_eV": 4.38, "direct_absorption_at_589_nm_per_μm": 0, "efficiency_of_an_ideal_solar_cell_0.5_μm_thick_by_direct_absorption_percent": 0.0}, "measured": ["Measured on Rb2Cr2O7 (phase not stated): refractive index 1.712 (at 589 nm, least principal value).", "Measured on Rb2Cr2O7 (phase not stated): refractive index 1.74 (at 589 nm, middle principal value).", "Measured on Rb2Cr2O7 (phase not stated): refractive index 1.824 (at 589 nm, greatest principal value)."], "structure": {"cell": {"a": 13.326, "b": 7.605, "c": 7.712, "beta": 91.57}, "sites": [["Rb", "8f", 0.1461, 0.1453, 0.3516], ["Cr", "8f", 0.101, 0.3289, 0.859], ["O", "4e", 0, 0.5632, 0.25], ["O", "8f", 0.0585, 0.2016, 0.0073], ["O", "8f", 0.1583, 0.2093, 0.7203], ["O", "8f", 0.1763, 0.4737, 0.9397]], "relaxed_in": "r²SCAN", "starting_structure": "a measured one from the Crystallography Open Database"}, "ground_state": {"method": "r²SCAN", "program": "dft", "energy_above_hull_meV_per_atom": 0, "magnetic_order": "none"}, "notes_on_the_results": {"notes": ["Every transition is moved up by 1.21 eV, which makes the least direct gap 4.32 eV, as in HSE06. That is also its band gap.", "The transition across r²SCAN's least direct gap, at a point near k = (0.01, 0.47, 0.05), is weak: its Kane energy 2|p|²/m is 0.04 eV, as a mean over polarisations. The first transition at that point whose mean Kane energy is 1 eV or more lies 1.73 eV higher. But absorption is strong just above that gap, so the transition across the least direct gap doesn't describe the edge.", "The polarisations' onsets lie close together: their spread, from where one reaches 1 per μm to where all do, is 0.02 eV.", "Up to 11 eV, the mean ε₂, smoothed, has 6 peaks, of which the lowest in energy and the most prominent are 6.7 at 5.1 eV, 3.4 at 6.0 eV, 4.5 at 7.0 eV and 4.0 at 8.4 eV."]}, "run_times": {"this_property": ["HSE06 single point with band energies (22 atoms, 18 k-points, bands at 7 k-points): 48 s on 16 vCPUs (Intel Xeon).", "r²SCAN single point with independent-particle optics, 2 runs (22 atoms, 48 k-points): 32 s (1 k-point for the optics, 58 empty bands) and 8.4 min (98 empty bands) on 4 vCPUs (AMD EPYC).", "Together these used 48 vCPU-minutes."]}}